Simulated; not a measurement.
{"series": "On ScF₃(100) at its fivefold site, one Sc atom takes one CH₃COO after another", "what_changes": "their number", "about": "These values are gathered from the members' own records, and the series may have further members that aren't given here. A pair of members is compared in the methods that have both. The methods disagree on it if two put it in opposite orders, each by more than any stated margin, and it's otherwise too close to tell if one is within that margin. Signs are counted likewise. A percentage is null where the mean size is within the margin. Agreement between methods doesn't show that they're right.", "quantities": [{"quantity": "the energy to take up the last ligand from its acid, in eV", "methods_and_checks": ["A model of a step in thermal atomic layer etching. Materials and reagents are varied systematically, so this pair needn't be a known or workable etch. Each value is the energy of its equation's right side less the left, so a large positive one is a very unfavourable step. What isn't in square brackets is a gas. Each gas is the one written molecule, though some would condense or form dimers, as those of Al and Ga do strongly. Plane-wave PAW DFT, with no zero-point terms. Learned potentials proposed the structures, r²SCAN+rVV10 converged them, and any other method is a single point on those. RPBE has no dispersion term, so can put a state that dispersion binds, as it does a large adsorbed molecule, far too high. This sort missed our check against the temperatures at which chlorosilanes and TiCl₄ begin to etch fluoride powders, which tests only an order. Over 17 cases, the energy of an atom's whole removal from one flat face in r²SCAN+rVV10 put 28 of 38 like pairs (74%) in the measured order, where the mark was 75% and chance gives 50%. Those cases rest on seven slabs, and no other ligand or sort of surface was tested. With two or more ligands on the atom, one search alone can miss a far lower form. "], "members": [{"member": "1", "note": "[surface] + CH₃COOH → [Sc with 1 CH₃COO] + HF. Its own record lists a doubt.", "r²SCAN+rVV10": -0.83, "HSE06-D3(BJ)": -0.83, "rev-vdW-DF2": -0.7, "RPBE": -0.24, "ωB97M-V": -0.9}, {"member": "2", "note": "[Sc with 1 CH₃COO] + CH₃COOH → [Sc with 2 CH₃COO] + HF. By a learned potential, the surface with 2 CH₃COO on its Sc atom and 2 F fewer is metastable by about 0.5 eV. Its own record lists a doubt.", "r²SCAN+rVV10": -0.32, "HSE06-D3(BJ)": -0.23, "rev-vdW-DF2": -0.14, "RPBE": 0.6, "ωB97M-V": -0.37}, {"member": "3", "note": "[Sc with 2 CH₃COO] + CH₃COOH → [Sc with 3 CH₃COO] + HF. By a learned potential, the surface with 3 CH₃COO on its Sc atom and 3 F fewer is metastable by about 0.8 eV. Its own record lists a doubt.", "r²SCAN+rVV10": 0.17, "HSE06-D3(BJ)": 0.33, "rev-vdW-DF2": 0.37, "RPBE": 1.17, "ωB97M-V": 0.16}], "agreement": {"margin": 0.03, "all methods but RPBE": {"on_each_member's_sign": {"agree": 3, "disagree": 0}, "on_each_pair's_order": {"agree": 3, "disagree": 0}}, "all methods": {"on_each_member's_sign": {"agree": 2, "disagree": 1}, "on_each_pair's_order": {"agree": 3, "disagree": 0}}, "HSE06-D3(BJ) against r²SCAN+rVV10": {"on_each_member's_sign": {"agree": 3, "disagree": 0}, "on_each_pair's_order": {"agree": 3, "disagree": 0}, "mean_difference": 0.0833, "mean_absolute_difference_as_percent_of_the_mean_size": 18.9, "mean_absolute_difference_in_changes_between_members_as_percent_of_their_mean_size": 16.0}, "rev-vdW-DF2 against r²SCAN+rVV10": {"on_each_member's_sign": {"agree": 3, "disagree": 0}, "on_each_pair's_order": {"agree": 3, "disagree": 0}, "mean_difference": 0.17, "mean_absolute_difference_as_percent_of_the_mean_size": 38.6, "mean_absolute_difference_in_changes_between_members_as_percent_of_their_mean_size": 7.0}, "ωB97M-V against r²SCAN+rVV10": {"on_each_member's_sign": {"agree": 3, "disagree": 0}, "on_each_pair's_order": {"agree": 3, "disagree": 0}, "mean_difference": -0.0433, "mean_absolute_difference_as_percent_of_the_mean_size": 9.8, "mean_absolute_difference_in_changes_between_members_as_percent_of_their_mean_size": 6.0}, "RPBE against r²SCAN+rVV10": {"on_each_member's_sign": {"agree": 2, "disagree": 1}, "on_each_pair's_order": {"agree": 3, "disagree": 0}, "mean_difference": 0.837, "mean_absolute_difference_as_percent_of_the_mean_size": 190.2, "mean_absolute_difference_in_changes_between_members_as_percent_of_their_mean_size": 41.0}}}, {"quantity": "the energy for the atom to leave with its ligands, in eV", "methods_and_checks": ["A model of a step in thermal atomic layer etching. Materials and reagents are varied systematically, so this pair needn't be a known or workable etch. Each value is the energy of its equation's right side less the left, so a large positive one is a very unfavourable step. What isn't in square brackets is a gas. Each gas is the one written molecule, though some would condense or form dimers, as those of Al and Ga do strongly. Plane-wave PAW DFT, with no zero-point terms. Learned potentials proposed the structures, r²SCAN+rVV10 converged them, and any other method is a single point on those. RPBE has no dispersion term, so can put a state that dispersion binds, as it does a large adsorbed molecule, far too high. This sort missed our check against the temperatures at which chlorosilanes and TiCl₄ begin to etch fluoride powders, which tests only an order. Over 17 cases, the energy of an atom's whole removal from one flat face in r²SCAN+rVV10 put 28 of 38 like pairs (74%) in the measured order, where the mark was 75% and chance gives 50%. Those cases rest on seven slabs, and no other ligand or sort of surface was tested. With two or more ligands on the atom, one search alone can miss a far lower form. "], "members": [{"member": "1", "note": "[Sc with 1 CH₃COO] → [vacancy] + ScF₂(CH₃COO). In r²SCAN+rVV10 the vacancy can heal by 0.5 eV. Its own record lists a doubt.", "r²SCAN+rVV10": 5.4, "HSE06-D3(BJ)": 5.88, "rev-vdW-DF2": 5.07, "RPBE": 4.53, "ωB97M-V": 5.53}, {"member": "2", "note": "[Sc with 2 CH₃COO] → [vacancy] + ScF(CH₃COO)₂. By a learned potential, the surface with 2 CH₃COO on its Sc atom and 2 F fewer is metastable by about 0.5 eV. In r²SCAN+rVV10 the vacancy can heal by 0.5 eV. Its own record lists a doubt.", "r²SCAN+rVV10": 5.57, "HSE06-D3(BJ)": 5.96, "rev-vdW-DF2": 5.13, "RPBE": 3.99, "ωB97M-V": 5.74}, {"member": "3", "note": "[Sc with 3 CH₃COO] → [vacancy] + Sc(CH₃COO)₃. By a learned potential, the surface with 3 CH₃COO on its Sc atom and 3 F fewer is metastable by about 0.8 eV. In r²SCAN+rVV10 the vacancy can heal by 0.5 eV. Its own record lists a doubt.", "r²SCAN+rVV10": 5.44, "HSE06-D3(BJ)": 5.68, "rev-vdW-DF2": 4.89, "RPBE": 3.12, "ωB97M-V": 5.58}], "agreement": {"margin": 0.03, "all methods but RPBE": {"on_each_member's_sign": {"agree": 3, "disagree": 0}, "on_each_pair's_order": {"agree": 2, "disagree": 1}}, "all methods": {"on_each_member's_sign": {"agree": 3, "disagree": 0}, "on_each_pair's_order": {"agree": 1, "disagree": 2}}, "HSE06-D3(BJ) against r²SCAN+rVV10": {"on_each_member's_sign": {"agree": 3, "disagree": 0}, "on_each_pair's_order": {"agree": 2, "disagree": 1}, "mean_difference": 0.37, "mean_absolute_difference_as_percent_of_the_mean_size": 6.8, "mean_absolute_difference_in_changes_between_members_as_percent_of_their_mean_size": 141.2}, "rev-vdW-DF2 against r²SCAN+rVV10": {"on_each_member's_sign": {"agree": 3, "disagree": 0}, "on_each_pair's_order": {"agree": 2, "disagree": 1}, "mean_difference": -0.44, "mean_absolute_difference_as_percent_of_the_mean_size": 8.0, "mean_absolute_difference_in_changes_between_members_as_percent_of_their_mean_size": 129.4}, "ωB97M-V against r²SCAN+rVV10": {"on_each_member's_sign": {"agree": 3, "disagree": 0}, "on_each_pair's_order": {"agree": 3, "disagree": 0}, "mean_difference": 0.147, "mean_absolute_difference_as_percent_of_the_mean_size": 2.7, "mean_absolute_difference_in_changes_between_members_as_percent_of_their_mean_size": 23.5}, "RPBE against r²SCAN+rVV10": {"on_each_member's_sign": {"agree": 3, "disagree": 0}, "on_each_pair's_order": {"agree": 1, "disagree": 2}, "mean_difference": -1.59, "mean_absolute_difference_as_percent_of_the_mean_size": 29.1, "mean_absolute_difference_in_changes_between_members_as_percent_of_their_mean_size": 852.9}}}, {"quantity": "the energy of the whole removal from this site, in eV", "methods_and_checks": ["A model of a step in thermal atomic layer etching. Materials and reagents are varied systematically, so this pair needn't be a known or workable etch. Each value is the energy of its equation's right side less the left, so a large positive one is a very unfavourable step. What isn't in square brackets is a gas. Each gas is the one written molecule, though some would condense or form dimers, as those of Al and Ga do strongly. Plane-wave PAW DFT, with no zero-point terms. Learned potentials proposed the structures, r²SCAN+rVV10 converged them, and any other method is a single point on those. RPBE has no dispersion term, so can put a state that dispersion binds, as it does a large adsorbed molecule, far too high. This sort missed our check against the temperatures at which chlorosilanes and TiCl₄ begin to etch fluoride powders, which tests only an order. Over 17 cases, the energy of an atom's whole removal from one flat face in r²SCAN+rVV10 put 28 of 38 like pairs (74%) in the measured order, where the mark was 75% and chance gives 50%. Those cases rest on seven slabs, and no other ligand or sort of surface was tested. With two or more ligands on the atom, one search alone can miss a far lower form. "], "members": [{"member": "1", "note": "[surface] + CH₃COOH → [vacancy] + ScF₂(CH₃COO) + HF. In r²SCAN+rVV10 the vacancy can heal by 0.5 eV. Its own record lists a doubt.", "r²SCAN+rVV10": 4.56, "HSE06-D3(BJ)": 5.05, "rev-vdW-DF2": 4.37, "RPBE": 4.28, "ωB97M-V": 4.62}, {"member": "2", "note": "[surface] + 2 CH₃COOH → [vacancy] + ScF(CH₃COO)₂ + 2 HF. In r²SCAN+rVV10 the vacancy can heal by 0.5 eV. Its own record lists a doubt.", "r²SCAN+rVV10": 4.41, "HSE06-D3(BJ)": 4.9, "rev-vdW-DF2": 4.29, "RPBE": 4.35, "ωB97M-V": 4.47}, {"member": "3", "note": "[surface] + 3 CH₃COOH → [vacancy] + Sc(CH₃COO)₃ + 3 HF. In r²SCAN+rVV10 the vacancy can heal by 0.5 eV. Its own record lists a doubt.", "r²SCAN+rVV10": 4.45, "HSE06-D3(BJ)": 4.95, "rev-vdW-DF2": 4.42, "RPBE": 4.64, "ωB97M-V": 4.47}], "agreement": {"margin": 0.03, "all methods but RPBE": {"on_each_member's_sign": {"agree": 3, "disagree": 0}, "on_each_pair's_order": {"agree": 1, "disagree": 1, "too_close_to_tell": 1}}, "all methods": {"on_each_member's_sign": {"agree": 3, "disagree": 0}, "on_each_pair's_order": {"agree": 0, "disagree": 2, "too_close_to_tell": 1}}, "HSE06-D3(BJ) against r²SCAN+rVV10": {"on_each_member's_sign": {"agree": 3, "disagree": 0}, "on_each_pair's_order": {"agree": 3, "disagree": 0}, "mean_difference": 0.493, "mean_absolute_difference_as_percent_of_the_mean_size": 11.0, "mean_absolute_difference_in_changes_between_members_as_percent_of_their_mean_size": 6.7}, "rev-vdW-DF2 against r²SCAN+rVV10": {"on_each_member's_sign": {"agree": 3, "disagree": 0}, "on_each_pair's_order": {"agree": 2, "disagree": 1}, "mean_difference": -0.113, "mean_absolute_difference_as_percent_of_the_mean_size": 2.5, "mean_absolute_difference_in_changes_between_members_as_percent_of_their_mean_size": 106.7}, "ωB97M-V against r²SCAN+rVV10": {"on_each_member's_sign": {"agree": 3, "disagree": 0}, "on_each_pair's_order": {"agree": 2, "disagree": 0, "too_close_to_tell": 1}, "mean_difference": 0.0467, "mean_absolute_difference_as_percent_of_the_mean_size": 1.0, "mean_absolute_difference_in_changes_between_members_as_percent_of_their_mean_size": 26.7}, "RPBE against r²SCAN+rVV10": {"on_each_member's_sign": {"agree": 3, "disagree": 0}, "on_each_pair's_order": {"agree": 1, "disagree": 2}, "mean_difference": -0.05, "mean_absolute_difference_as_percent_of_the_mean_size": 3.9, "mean_absolute_difference_in_changes_between_members_as_percent_of_their_mean_size": 313.3}}}, {"quantity": "the energy of the whole removal from the bulk crystal, in eV", "methods_and_checks": ["A model of a step in thermal atomic layer etching. Materials and reagents are varied systematically, so this pair needn't be a known or workable etch. Each value is the energy of its equation's right side less the left, so a large positive one is a very unfavourable step. What isn't in square brackets is a gas. Each gas is the one written molecule, though some would condense or form dimers, as those of Al and Ga do strongly. Plane-wave PAW DFT, with no zero-point terms. Learned potentials proposed the structures, r²SCAN+rVV10 converged them, and any other method is a single point on those. RPBE has no dispersion term, so can put a state that dispersion binds, as it does a large adsorbed molecule, far too high. This sort missed our check against the temperatures at which chlorosilanes and TiCl₄ begin to etch fluoride powders, which tests only an order. Over 17 cases, the energy of an atom's whole removal from one flat face in r²SCAN+rVV10 put 28 of 38 like pairs (74%) in the measured order, where the mark was 75% and chance gives 50%. Those cases rest on seven slabs, and no other ligand or sort of surface was tested. With two or more ligands on the atom, one search alone can miss a far lower form. "], "members": [{"member": "1", "note": "[Sc's share of the crystal] + CH₃COOH → ScF₂(CH₃COO) + HF. Its own record lists a doubt.", "r²SCAN+rVV10": 3.29, "HSE06-D3(BJ)": 3.22, "rev-vdW-DF2": 2.86, "RPBE": 2.19, "ωB97M-V": 3.32}, {"member": "2", "note": "[Sc's share of the crystal] + 2 CH₃COOH → ScF(CH₃COO)₂ + 2 HF. Its own record lists a doubt.", "r²SCAN+rVV10": 3.13, "HSE06-D3(BJ)": 3.07, "rev-vdW-DF2": 2.78, "RPBE": 2.25, "ωB97M-V": 3.16}, {"member": "3", "note": "[Sc's share of the crystal] + 3 CH₃COOH → Sc(CH₃COO)₃ + 3 HF. Its own record lists a doubt.", "r²SCAN+rVV10": 3.17, "HSE06-D3(BJ)": 3.12, "rev-vdW-DF2": 2.91, "RPBE": 2.55, "ωB97M-V": 3.17}], "agreement": {"margin": 0.03, "all methods but RPBE": {"on_each_member's_sign": {"agree": 3, "disagree": 0}, "on_each_pair's_order": {"agree": 1, "disagree": 1, "too_close_to_tell": 1}}, "all methods": {"on_each_member's_sign": {"agree": 3, "disagree": 0}, "on_each_pair's_order": {"agree": 0, "disagree": 2, "too_close_to_tell": 1}}, "HSE06-D3(BJ) against r²SCAN+rVV10": {"on_each_member's_sign": {"agree": 3, "disagree": 0}, "on_each_pair's_order": {"agree": 3, "disagree": 0}, "mean_difference": -0.06, "mean_absolute_difference_as_percent_of_the_mean_size": 1.9, "mean_absolute_difference_in_changes_between_members_as_percent_of_their_mean_size": 12.5}, "rev-vdW-DF2 against r²SCAN+rVV10": {"on_each_member's_sign": {"agree": 3, "disagree": 0}, "on_each_pair's_order": {"agree": 2, "disagree": 1}, "mean_difference": -0.347, "mean_absolute_difference_as_percent_of_the_mean_size": 10.8, "mean_absolute_difference_in_changes_between_members_as_percent_of_their_mean_size": 106.3}, "ωB97M-V against r²SCAN+rVV10": {"on_each_member's_sign": {"agree": 3, "disagree": 0}, "on_each_pair's_order": {"agree": 2, "disagree": 0, "too_close_to_tell": 1}, "mean_difference": 0.02, "mean_absolute_difference_as_percent_of_the_mean_size": 0.6, "mean_absolute_difference_in_changes_between_members_as_percent_of_their_mean_size": 18.8}, "RPBE against r²SCAN+rVV10": {"on_each_member's_sign": {"agree": 3, "disagree": 0}, "on_each_pair's_order": {"agree": 1, "disagree": 2}, "mean_difference": -0.867, "mean_absolute_difference_as_percent_of_the_mean_size": 27.1, "mean_absolute_difference_in_changes_between_members_as_percent_of_their_mean_size": 300.0}}}]}